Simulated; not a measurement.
{"formula": "C12H14Cl2N2Zn", "space_group": "C2/c", "property": "spin–orbit splittings at the band edges", "method": {"name": "r²SCAN with spin–orbit coupling", "program": "dft", "known_error": "In our tests on 11 semiconductors with no atom heavier than tellurium, r²SCAN's split-off energies were typically 5% under the measured ones (in Carrier and Wei, arXiv:cond-mat/0403409), while its gaps are usually too narrow, and its spin splittings have had only one test against measurement (Sakano et al., arXiv:1205.3005)."}, "notes": ["The bands, and so the gap, were made self-consistent with spin–orbit coupling, with no atom moved.", "The crystal has an inversion, which with time reversal keeps every level twofold, so no band's spins are split.", "Coordinates of k are in the reciprocal axes of the conventional cell.", "The remaining notes are on the crystal's structure and ground state.", "In a crystal of molecules, the gap in r²SCAN+rVV10 was typically 35 to 45% narrower than by G₀W₀ in our tests."], "values": {"r²SCAN_gap_without_the_coupling_eV": 4.13, "r²SCAN_gap_with_the_coupling_eV": 4.13, "valence_top_at": "near k = (0.06, 0.47, −0.04)", "conduction_bottom_at": "zone-boundary point k = (1, 0, 0)", "valence_spin_splitting_meV": 0, "valence_spin_splitting_coefficient_α_eV_Å": 0, "conduction_spin_splitting_meV": 0, "conduction_spin_splitting_coefficient_α_eV_Å": 0}, "structure": {"cell": {"a": 25.267, "b": 4.708, "c": 11.412, "beta": 108.83}, "sites": [["N", "8f", 0.0589, 0.1961, 0.2084], ["H", "8f", 0.0444, 0.2465, 0.1162], ["H", "8f", 0.0629, 0.381, 0.2573], ["H", "8f", 0.086, 0.2013, 0.5727], ["H", "8f", 0.1465, 0.2705, 0.4109], ["H", "8f", 0.175, 0.4704, 0.6291], ["H", "8f", 0.2358, -0.004, 0.967], ["H", "8f", 0.2503, 0.3665, 0.8251], ["Zn", "4e", 0, 0.9587, 0.25], ["C", "8f", 0.1114, 0.0498, 0.2388], ["C", "8f", 0.1191, 0.1577, 0.6588], ["C", "8f", 0.1531, 0.1075, 0.3499], ["C", "8f", 0.1692, 0.3068, 0.6907], ["C", "8f", 0.2031, 0.0426, 0.8808], ["C", "8f", 0.2113, 0.2499, 0.8016], ["Cl", "8f", 0.0433, 0.3234, 0.912]], "relaxed_in": "r²SCAN+rVV10", "starting_structure": "a measured one from the Crystallography Open Database"}, "ground_state": {"method": "r²SCAN+rVV10", "program": "dft", "energy_above_hull_meV_per_atom": 134, "magnetic_order": "none"}, "notes_on_the_results": {"notes": ["Without the coupling, neither edge is a threefold level that lies clear of the other bands, so no split-off energy is given.", "The remaining notes are on the crystal's structure and ground state.", "Its volume ends 6% smaller than in the measured structure from which it began. The calculation leaves out thermal and zero-point expansion."]}, "run_times": {"this_property": ["r²SCAN single point, 2 runs (62 atoms): 5 s (15 k-points) and 10 s (64 k-points) on 16 vCPUs (AMD EPYC).", "r²SCAN single point with band energies, 2 runs (62 atoms, 15 k-points): 10 s (bands at 45 k-points) and 11 s (bands at 49 k-points) on 16 vCPUs (AMD EPYC).", "r²SCAN+SOC single point with band energies (62 atoms, 15 k-points, with a search for the band edges over many further k-points): 23 s on 16 vCPUs (AMD EPYC).", "Together these used 16 vCPU-minutes."]}}